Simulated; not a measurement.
{"title": "HF splitting its H–F bond, from starts over GaF and Sb, on bare GaSb(110) (after 1 HF)", "sort": "a cation's further halogenation", "process": "chemical etching, by neutral molecules or atoms in a vacuum, with no ions, light or solvent", "equation": "*GaF + HF(g) → *GaF–F + H (on 1 Sb), where F63 is shared with Ga53", "notation": "A star marks an atom that is bound to the rest of the solid, a dot a dangling bond, and (g) one molecule or atom in the gas. A cation is written with every halogen that touches it, shared ones included, and without its other anions, so that isn't its valence.", "surface": "bare GaSb(110). The surface had already been through *Ga + *Sb + HF(g) → *Ga–F + *Sb–H. Each earlier step gave the lowest such product that a search found, whatever its barrier.", "molecules": ["HF, hydrogen fluoride"], "series": [{"series": "A molecule parts over two of the surface's atoms (the etchant: HF; the proton's relay: none; the surface: bare GaSb(110); the atoms to which its halves are drawn: Ga and Sb; the earlier steps' gas: HF)", "what_changes": "the number of earlier steps on that atom", "here": "1"}, {"series": "A molecule parts over two of the surface's atoms (the etchant: HX; the proton's relay: none; the surface: bare GaSb(110); the earlier steps: 1 × HX on one Ga; the atoms to which its halves are drawn: Ga and Sb)", "what_changes": "the halogen X", "here": "F"}], "method": {"slab": "The slab was cut from the bulk crystal, with 5 atomic layers and a bare, relaxed back. The lowest 2 are held. For this record DFT relaxed all but the 24 held atoms of the slab's 62 (Ga₃₀Sb₃₀HF), in a periodic cell of 12.95 by 12.21 Å at 90° (1.58 nm²) that is 25 Å high. The cell's sides and the held atoms' places were set beforehand, with our DFT code, another plane-wave PAW code.", "dft": "Plane-wave PAW DFT in VASP 6.6.1, with a cutoff of 500 eV, a 2×2 mesh of k-points shifted from Γ by 0.5 and 0.5 of a step, Gaussian smearing of 0.01 eV and a dipole correction. Each gas is one molecule in a box, at the same cutoff. The PAW datasets are VASP's F_GW_new, Ga_d, H_GW and Sb_GW, whose projectors are applied in real space on slabs. Structures were converged on r²SCAN+rVV10's own forces, to 0.045 eV/Å unless a doubt says otherwise, by our optimiser, in which a learned potential only chooses the next point. A few later relaxations took BFGS steps instead. Each energy is then a single point from a fresh start, with its total moment held at a whole number. Where a closed shell on a slab had orbitals that polarise easily, or a narrow gap, a start with opposed moments was tried too, and a triplet if that won, if the gap was narrow or, in r²SCAN+rVV10, if one atom had filled and empty levels close together. A molecule with a small gap was tried at other total moments. Other methods began from r²SCAN+rVV10's moments, and on a slab kept an open shell's total. The lowest state is given, and that search can miss a lower one. The values in HSE06-D3(BJ), rev-vdW-DF2 and RPBE are such single points on r²SCAN+rVV10's structures, and not those methods' own minima or saddles. RPBE has no dispersion term, so can put a state that dispersion binds, as it does a large adsorbed molecule, far too high. Short launches in RPBE start each run, seed its spins, and print the charges of r²SCAN+rVV10's orbitals, which they then hold still. Their energies and forces, of which VASP can warn, aren't used. HSE06's exact exchange is on VASP's coarser grid (PRECFOCK = Fast), which by an estimate puts about 1% of such cases off by 0.02 to 0.05 eV, or over 10% of a small value.", "search": "Paths were searched with the potential PET-MAD (PET-MAD-S 1.6, learned from r²SCAN without spin), with D3(BJ) added. From 4 choices of reacting atoms it relaxed 111 poses with the bonds half made, tried to climb from 7 of them to saddles, and drove the bonds from 10 other starts, and found 16 paths, repeats included. The choices were of these sorts: over two bonded atoms; over two atoms that aren't bonded. 3 of the lowest paths were then tried in DFT. The record gives one that runs downhill from the gas if there is one, and otherwise the lowest, preferring those without side reactions. Each saddle has a negative curvature in DFT, and was followed down on both sides. A lower path, or another reaction altogether, may exist. Any barrier between the gas and the path's start wasn't searched for in DFT. Beside those counts, a second search from 29 new starts, with another learned potential, offered DFT two further paths. The path that is given came from it. DFT's first path ends with a whole molecule of HF, and has its top at -0.22 eV and its products at -0.82 eV, from the reactants apart in r²SCAN+rVV10. So DFT tried again with up to three other proposals that end in the named product, and the record gives the best of those. DFT also relaxed another form of the surface before the step, which was built from another halogen's case.", "zero_point_terms": "They are harmonic, from the vibrations of 11 atoms at and around the reacting bonds, with all the others held. DFT's are from central differences of 0.03 Å, which soften the turning of an X–H, so that a free H₂'s or HF's reads up to about 200i cm⁻¹. "}, "known_errors": ["This sort of step hasn't been checked against measurements. Where 17 saddles from the same search were set against experiments, mostly for small molecules on silicon and metals, r²SCAN+rVV10's energy from the gas was off by 0.38 eV on average (70% of their mean size), and too low in 16. These checks, and any counts of repeated searches, are from calculations in our DFT code, another code. The quickest 26 of 28 steps that were searched afresh in both codes had the same sort of outcome, though in one a search found only a part of the path. Their r²SCAN+rVV10 barriers and other energies differed by a mean 0.018 eV (under 2%), and by at most 0.05 eV but for two reaction energies (0.13 and 0.28 eV), whose searches probably found different products. The other 2 weren't compared.", "In a random 44 steps with a whole barrier, a harder search from another seed moved that by a mean 0.04 eV (3%), and lowered no highest saddle by over 0.05 eV, but in two it found only a barrier 0.3 or 0.5 eV (5 or 48%) higher. Of eight with a partial or stray path, it lowered one by 1.05 eV (75% of those barriers' mean). Of 11 with no barrier, it gave a saddle in one. ", "Energies are electronic ones, extrapolated to no smearing, with no zero-point, thermal or entropy terms and no spin–orbit coupling. They hold for this slab and coverage, and the slab's size wasn't varied for this case.", "A surface that earlier steps prepared may not be in its lowest form. "], "reacting_bonds": {"mechanism_searched": "The molecule's F goes to Ga. Its H is drawn towards Sb, but may end elsewhere.", "site_and_mechanism": "over two atoms that aren't bonded", "bonds_to_form": ["Ga49–F63"], "bonds_to_break": ["F63–H64"], "pairs_that_the_search_drew_together": ["Sb60–H64"]}, "outcome": "One saddle was found on the path. ", "values": [{"quantity": "barrier", "definition": "The energy of the saddle less that of the path's start.", "eV": {"r²SCAN+rVV10": 0.71, "HSE06-D3(BJ)": 0.73, "rev-vdW-DF2": 0.71, "RPBE": 0.75}, "agreement": "The slab's 3 methods with dispersion span 0.02 eV, or 3% of r²SCAN+rVV10's value.", "zero_point_term_to_add_eV": {"r²SCAN+rVV10": -0.11}}, {"quantity": "saddle's energy from the gas", "definition": "The energy of the saddle less that of the reactants apart. It's negative where the saddle lies below the gas's level.", "eV": {"r²SCAN+rVV10": -0.12, "HSE06-D3(BJ)": 0.05, "rev-vdW-DF2": -0.02, "RPBE": 0.4}, "agreement": "The slab's 3 methods with dispersion disagree on the sign, and span 0.17 eV, or 142% of r²SCAN+rVV10's value. RPBE, without dispersion, has the opposite sign to r²SCAN+rVV10.", "zero_point_term_to_add_eV": {"r²SCAN+rVV10": -0.07}}, {"quantity": "reverse barrier", "definition": "The energy of the saddle less that of the path's end.", "eV": {"r²SCAN+rVV10": 0.31, "HSE06-D3(BJ)": 0.29, "rev-vdW-DF2": 0.3, "RPBE": 0.33}, "agreement": "The slab's 3 methods with dispersion span 0.02 eV, or 6% of r²SCAN+rVV10's value.", "zero_point_term_to_add_eV": {"r²SCAN+rVV10": -0.05}}, {"quantity": "adsorption energy", "definition": "The energy of the path's start less that of the reactants apart. It's negative where the gas binds, before it reacts. Only places near the reacting sites were searched.", "eV": {"r²SCAN+rVV10": -0.82, "HSE06-D3(BJ)": -0.68, "rev-vdW-DF2": -0.73, "RPBE": -0.35}, "agreement": "The slab's 3 methods with dispersion agree on the sign, and span 0.14 eV, or 17% of r²SCAN+rVV10's value. RPBE, without dispersion, has the same sign as r²SCAN+rVV10.", "zero_point_term_to_add_eV": {"r²SCAN+rVV10": 0.04}}, {"quantity": "reaction energy"}, {"quantity": "reaction energy, from a lower form of the surface"}], "rate_constants": {"about": "log₁₀ of rates in s⁻¹ over one saddle at one site, by harmonic transition-state theory. Each takes its method's energies, and r²SCAN+rVV10's quantum vibrations of the atoms that the zero-point terms cover, with those under 50 cm⁻¹ raised to that. The spread is that of the methods with dispersion. It isn't the whole error, since tunnelling, other paths, anharmonic motion and the other atoms' entropy are left out. None is given where a barrier is too low for the theory, or from a molecule that the method binds by under 3kT. They haven't been checked against measurements, and aren't rates of growth or etching.", "tables": [{"of": "From the gas over the saddle. It's for a free site and an ideal gas at 1 Torr, and holds while adsorbed molecules mostly desorb again. None is given where they would mostly fill the site.", "rates": [{"celsius": 250, "log10_per_second": {"r²SCAN+rVV10": 4.4, "HSE06-D3(BJ)": 2.8, "rev-vdW-DF2": 3.5, "RPBE": -0.6}, "spread_in_decades": 1.6}, {"celsius": 600, "log10_per_second": {"r²SCAN+rVV10": 3.7, "HSE06-D3(BJ)": 2.8, "rev-vdW-DF2": 3.2, "RPBE": 0.7}, "spread_in_decades": 0.9}]}, {"of": "From the path's start over the saddle. The molecule can desorb instead, so this doesn't rank gases by how readily they react.", "rates": [{"celsius": 25, "log10_per_second": {"r²SCAN+rVV10": 2.5, "HSE06-D3(BJ)": 2.1, "rev-vdW-DF2": 2.5, "RPBE": 1.7}, "spread_in_decades": 0.4}, {"celsius": 250, "log10_per_second": {"r²SCAN+rVV10": 6.9, "HSE06-D3(BJ)": 6.7, "rev-vdW-DF2": 6.9, "RPBE": 6.5}, "spread_in_decades": 0.2}, {"celsius": 600, "log10_per_second": {"r²SCAN+rVV10": 9.4, "HSE06-D3(BJ)": 9.2, "rev-vdW-DF2": 9.4, "RPBE": 9.1}, "spread_in_decades": 0.2}]}, {"of": "Backwards from the path's end over the saddle.", "rates": [{"celsius": 25, "log10_per_second": {"r²SCAN+rVV10": 8.2, "HSE06-D3(BJ)": 8.7, "rev-vdW-DF2": 8.4, "RPBE": 7.9}, "spread_in_decades": 0.5}, {"celsius": 250, "log10_per_second": {"r²SCAN+rVV10": 10.2, "HSE06-D3(BJ)": 10.4, "rev-vdW-DF2": 10.3, "RPBE": 10.0}, "spread_in_decades": 0.2}, {"celsius": 600, "log10_per_second": {"r²SCAN+rVV10": 11.2, "HSE06-D3(BJ)": 11.4, "rev-vdW-DF2": 11.3, "RPBE": 11.1}, "spread_in_decades": 0.2}]}]}, "notes": ["A separate search over sites and conformers found no product of this equation alone that lies more than 0.05 eV below this path's."], "states": {"about": "All of these are r²SCAN+rVV10's, unless a key names another method. An atom's number is its place in the cell, and a bonded neighbour is any atom within about 1.3 times the sum of the covalent radii, which at a saddle can be a mere contact. Energies count from the surface before the step, with any arriving gas far away. An imaginary wavenumber is from DFT's curvature along a direction that the optimiser's model gave, so its size is roughly a lower limit. Stiff vibrations are the harmonic ones above 1300 cm⁻¹, of the atoms around the reacting bonds alone. A slab's gap and edges are those of the whole thin slab at its k-points, surface states and underside included, so they aren't the material's own. Those points omit Γ, so they can overstate even the slab's gap, and serve only to compare states. Where a molecule has no bound empty level, its LUMO is a state of its box. The dipole is the whole cell's, and is positive where its positive end is on top. Bader's charges are from VASP's smooth valence density, in basins that critic2 found, and in tests lay up to 0.23 e from those of our DFT code (about 6% of Si's, and 10% of H's). ", "in_order": [{"state": "the surface before the step", "is": "a minimum", "stiff_vibrations_per_cm": [1680], "bonded_neighbours_Å": {"Ga49": "F61 1.78, H62 1.89, Sb59 2.60, Sb43 2.61", "Sb60": "Ga54 2.63, Ga50 2.63, Ga37 2.68"}, "bader_charges_e": {"Ga49": 0.87, "Sb60": -0.23}, "gap_eV": {"r²SCAN+rVV10": 1.33, "HSE06-D3(BJ)": 1.66}, "band_edges_from_the_vacuum_eV": {"r²SCAN+rVV10": {"highest_filled": -5.33, "lowest_empty": -4.0}, "HSE06-D3(BJ)": {"highest_filled": -5.46, "lowest_empty": -3.79}}, "dipole_e_Å": -0.18}, {"state": "the arriving gas", "is": "a molecule of HF", "lengths_Å": {"F63–H64": 0.92}, "stiff_vibrations_per_cm": [4055], "bonded_neighbours_Å": {"F63": "H64 0.92", "H64": "F63 0.92"}, "bader_charges_e": {"F63": -0.77, "H64": 0.77}, "homo_lumo_gap_eV": {"r²SCAN+rVV10": 9.72, "HSE06-D3(BJ)": 10.73}}, {"state": "the path's start", "is": "a minimum", "energy_eV": -0.82, "lengths_Å": {"Ga49–F63": 3.46, "F63–H64": 1.02, "Sb60–H64": 3.47}, "stiff_vibrations_per_cm": [1554, 2246], "bonded_neighbours_Å": {"Ga49": "H62 1.90, F61 1.90, Sb59 2.57, Sb43 2.61", "Sb60": "Ga54 2.62, Ga50 2.62, Ga37 2.68", "F63": "H64 1.02, Ga53 2.14", "H64": "F63 1.02"}, "bader_charges_e": {"Ga49": 0.76, "Sb60": -0.22, "F63": -0.81, "H64": 0.78, "sum over the atoms from the gas": -0.04}, "gap_eV": {"r²SCAN+rVV10": 1.27, "HSE06-D3(BJ)": 1.62}, "dipole_e_Å": -0.1, "other_bonds_since_the_reactants": "Ga53–F63 formed"}, {"state": "the saddle", "is": "a saddle", "energy_eV": -0.12, "lengths_Å": {"Ga49–F63": 1.92, "F63–H64": 1.36, "Sb60–H64": 1.83}, "angles_deg": {"H64–F63–Ga49": 123}, "imaginary_wavenumber_per_cm": 526, "stiff_vibrations_per_cm": [1859], "bonded_neighbours_Å": {"Ga49": "F61 1.79, F63 1.92, Sb59 2.62, Sb43 2.68", "Sb60": "H64 1.83, Ga54 2.63, Ga50 2.64, Ga37 2.69", "F63": "Ga49 1.92", "H64": "Sb60 1.83"}, "bader_charges_e": {"Ga49": 1.14, "Sb60": -0.25, "F63": -0.74, "H64": 0.18, "sum over the atoms from the gas": -0.56}, "gap_eV": {"r²SCAN+rVV10": 1.31, "HSE06-D3(BJ)": 1.65}, "dipole_e_Å": -0.22, "other_bonds_since_the_reactants": "Ga49–H62 parted"}, {"state": "the path's end", "is": "a minimum", "energy_eV": -0.43, "lengths_Å": {"Ga49–F63": 2.01, "F63–H64": 2.68, "Sb60–H64": 1.7}, "stiff_vibrations_per_cm": [1849, 1986], "bonded_neighbours_Å": {"Ga49": "F61 1.78, F63 2.01, Sb59 2.60, Sb43 2.71", "Sb60": "H64 1.70, Ga54 2.65, Ga50 2.66, Ga37 2.70", "F63": "Ga49 2.01, Ga53 2.05", "H64": "Sb60 1.70"}, "bader_charges_e": {"Ga49": 1.1, "Sb60": -0.01, "F63": -0.78, "H64": -0.19, "sum over the atoms from the gas": -0.97}, "gap_eV": {"r²SCAN+rVV10": 1.25, "HSE06-D3(BJ)": 1.59}, "dipole_e_Å": -0.2, "other_bonds_since_the_reactants": "Ga53–F63 formed, and Ga49–H62 parted"}]}, "structures": {"about": "Positions in Å of the reacting groups and the atoms that hold them, with the vacuum along +z. The minima and saddles are r²SCAN+rVV10's. The slab is periodic in its plane, so two bonded atoms may be printed a cell apart.", "the path's start": "Ga37 2.11 -0.11 12.81; Sb43 4.28 1.43 12.67; Ga49 3.64 3.03 14.62; Ga50 4.31 -2.64 14.41; Ga53 0.11 3.38 14.66; Ga54 -0.01 -2.64 14.41; Sb59 2.12 5.04 15.14; Sb60 2.15 -1.36 15.18; F61 3.08 1.88 16.03; H62 5.47 3.48 14.87; F63 0.73 2.05 16.21; H64 1.75 1.94 16.19", "the saddle": "Ga37 2.14 -0.09 12.63; Sb43 4.23 1.48 12.80; Ga49 3.50 2.60 15.11; Ga50 4.51 -2.68 14.40; Ga53 0.01 3.52 14.49; Ga54 -0.15 -2.68 14.40; Sb59 2.14 4.83 15.27; Sb60 2.17 -1.56 14.88; F61 4.79 2.22 16.29; H62 5.57 3.56 14.14; F63 2.16 1.43 15.85; H64 2.20 0.08 15.70", "the path's end": "Ga37 2.10 -0.01 12.58; Sb43 4.20 1.53 12.83; Ga49 3.23 2.68 15.09; Ga50 4.57 -2.74 14.42; Ga53 0.23 3.35 14.66; Ga54 -0.22 -2.75 14.42; Sb59 2.19 5.05 15.23; Sb60 2.17 -1.64 14.73; F61 4.15 1.82 16.35; H62 5.63 3.41 14.34; F63 1.41 1.96 15.57; H64 2.20 -0.56 16.04"}, "run_times": ["search for the lowest product with the learned potential PET-MAD and D3(BJ), 2 runs (62 to 64 atoms): 87 to 209 s each on 16 vCPUs (AMD EPYC).", "r²SCAN+rVV10 relaxation in VASP, with the learned potential PET-MAD choosing the steps, 10 runs (60 to 64 atoms): 714 to 3,412 s each on 32 vCPUs (AMD EPYC, Intel Xeon).", "r²SCAN+rVV10 single point in VASP, after a rough start in RPBE, 17 runs (60 to 64 atoms): 982 to 3,807 s each on 32 vCPUs (AMD EPYC, Intel Xeon).", "r²SCAN+rVV10 relaxation of a molecule in VASP, with the learned potential PET-MAD choosing the steps (2 atoms): 112 s on 8 vCPUs (AMD EPYC).", "r²SCAN+rVV10 single point of a molecule in VASP, after a rough start in RPBE (2 atoms): 94 s on 8 vCPUs (AMD EPYC).", "relaxations with the learned potential PET-MAD and D3(BJ) (62 atoms): 45 s on 8 vCPUs (Intel Xeon).", "search for the step's paths with the learned potential PET-MAD and D3(BJ) (64 atoms): 646 s on 16 vCPUs (AMD EPYC).", "starts for a second search with the learned potential PET-MAD and D3(BJ) (64 atoms): 81 s on 8 vCPUs (Intel Xeon).", "searches for saddles and their ends with a learned potential, and not DFT (64 atoms): 39 s on one shared H100.", "single points on a second search's paths with the learned potential PET-MAD and D3(BJ) (64 atoms): 34 s on 4 vCPUs (AMD EPYC).", "r²SCAN+rVV10 search for saddles and their ends in VASP, with the learned potential PET-MAD choosing the steps, 2 runs (64 atoms): 13,296 to 14,990 s each on 32 vCPUs (AMD EPYC).", "rev-vdW-DF2 single point in VASP, after a rough start in RPBE, 9 runs (62 to 64 atoms): 828 to 1,457 s each on 32 vCPUs (AMD EPYC, Intel Xeon).", "RPBE single point in VASP, after a rough start in RPBE, 9 runs (62 to 64 atoms): 692 to 863 s each on 32 vCPUs (AMD EPYC, Intel Xeon).", "HSE06-D3(BJ) single point in VASP, after a rough start in RPBE, 9 runs (62 to 64 atoms): 9,604 to 16,377 s each on 32 vCPUs (AMD EPYC, Intel Xeon).", "rev-vdW-DF2 single point of a molecule in VASP, after a rough start in RPBE (2 atoms): 34 s on 8 vCPUs (AMD EPYC).", "RPBE single point of a molecule in VASP, after a rough start in RPBE (2 atoms): 20 s on 8 vCPUs (AMD EPYC).", "HSE06-D3(BJ) single point of a molecule in VASP, after a rough start in RPBE (2 atoms): 30 s on 8 vCPUs (AMD EPYC).", "r²SCAN+rVV10 force constants by finite differences in VASP, 8 runs (62 to 64 atoms): 8,748 to 18,285 s each on 32 vCPUs (AMD EPYC, Intel Xeon).", "r²SCAN+rVV10 force constants by finite differences in VASP (2 atoms): 263 s on 8 vCPUs (AMD EPYC).", "r²SCAN+rVV10 relaxation in VASP, by BFGS steps (62 atoms): 2,769 s on 32 vCPUs (AMD EPYC)."]}